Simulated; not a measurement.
{"formula": "C14H24LiP", "space_group": "P-1", "property": "spin–orbit splittings at the band edges", "method": {"name": "r²SCAN with spin–orbit coupling", "program": "dft", "known_error": "In our tests on 11 semiconductors with no atom heavier than tellurium, r²SCAN's split-off energies were typically 5% under the measured ones (in Carrier and Wei, arXiv:cond-mat/0403409), while its gaps are usually too narrow, and its spin splittings have had only one test against measurement (Sakano et al., arXiv:1205.3005)."}, "notes": ["The bands, and so the gap, were made self-consistent with spin–orbit coupling, with no atom moved.", "The crystal has an inversion, which with time reversal keeps every level twofold, so no band's spins are split.", "Coordinates of k are in the reciprocal axes of the conventional cell.", "The remaining notes are on the crystal's structure and ground state.", "In a crystal of molecules, the gap in r²SCAN+rVV10 was typically 35 to 45% narrower than by G₀W₀ in our tests."], "values": {"r²SCAN_gap_without_the_coupling_eV": 4.54, "r²SCAN_gap_with_the_coupling_eV": 4.54, "valence_top_at": "zone-boundary point k = (0, 0, 0.5)", "conduction_bottom_at": "Γ", "valence_spin_splitting_meV": 0, "valence_spin_splitting_coefficient_α_eV_Å": 0, "conduction_spin_splitting_meV": 0, "conduction_spin_splitting_coefficient_α_eV_Å": 0}, "structure": {"cell": {"a": 7.936, "b": 8.908, "c": 10.382, "alpha": 88.45, "beta": 76.86, "gamma": 70.97}, "sites": [["Li", "2i", 0.1152, 0.3853, 0.1316], ["C", "2i", 0.037, 0.3303, 0.3437], ["C", "2i", 0.0234, 0.7596, 0.7352], ["C", "2i", 0.0392, 0.202, 0.8651], ["C", "2i", 0.0545, 0.5077, 0.6683], ["C", "2i", 0.1519, 0.653, 0.7961], ["C", "2i", 0.171, 0.4951, 0.7569], ["C", "2i", 0.2454, 0.1485, 0.8032], ["C", "2i", 0.2801, 0.0744, 0.6644], ["C", "2i", 0.3053, 0.8669, 0.3024], ["C", "2i", 0.3386, 0.3577, 0.9678], ["C", "2i", 0.3418, 0.0212, 0.8892], ["C", "2i", 0.3828, 0.5738, 0.2898], ["C", "2i", 0.4501, 0.7097, 0.319], ["C", "2i", 0.4743, 0.6992, 0.4613], ["P", "2i", 0.3269, 0.3232, 0.8068], ["H", "2i", 0.0022, 0.9039, 0.1152], ["H", "2i", 0.0225, 0.1123, 0.2527], ["H", "2i", 0.0045, 0.2692, 0.959], ["H", "2i", 0.0405, 0.7258, 0.2006], ["H", "2i", 0.0371, 0.4105, 0.619], ["H", "2i", 0.1389, 0.2833, 0.4012], ["H", "2i", 0.1729, 0.8698, 0.3652], ["H", "2i", 0.2179, 0.1599, 0.5974], ["H", "2i", 0.2243, 0.6842, 0.8619], ["H", "2i", 0.2203, 0.979, 0.6721], ["H", "2i", 0.2589, 0.5815, 0.3653], ["H", "2i", 0.2924, 0.9202, 0.8876], ["H", "2i", 0.2902, 0.8788, 0.2002], ["H", "2i", 0.3095, 0.0661, 0.9917], ["H", "2i", 0.3344, 0.9706, 0.3324], ["H", "2i", 0.3621, 0.4716, 0.9731], ["H", "2i", 0.3504, 0.5819, 0.1926], ["H", "2i", 0.3462, 0.6983, 0.5282], ["H", "2i", 0.4257, 0.0215, 0.6199], ["H", "2i", 0.4177, 0.4095, 0.5273], ["H", "2i", 0.4539, 0.2646, 0.9935], ["H", "2i", 0.4903, 0.9772, 0.853], ["H", "2i", 0.4836, 0.4573, 0.294], ["H", "2i", 0.4928, 0.2006, 0.5067]], "relaxed_in": "r²SCAN+rVV10", "starting_structure": "a measured one from the Crystallography Open Database"}, "ground_state": {"method": "r²SCAN+rVV10", "program": "dft", "energy_above_hull_meV_per_atom": 101, "magnetic_order": "none"}, "notes_on_the_results": {"notes": ["Without the coupling, neither edge is a threefold level that lies clear of the other bands, so no split-off energy is given."]}, "run_times": {"this_property": ["r²SCAN single point, 2 runs (80 atoms): 12 s (18 k-points) and 12 s (60 k-points) on 16 vCPUs.", "r²SCAN single point with band energies, 2 runs (80 atoms, 18 k-points): 8 s (bands at 14 k-points) and 64 s (bands at 64 k-points) on 16 vCPUs.", "r²SCAN+SOC single point with band energies (80 atoms, 18 k-points, with a search for the band edges over many further k-points): 39 s on 16 vCPUs (Intel Xeon).", "Together these used 36 vCPU-minutes."]}}